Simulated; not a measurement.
{"formula": "Ca2Lu2Sn2O", "space_group": "I4/mmm", "property": "relaxed structure and formation energy", "method": {"name": "r²SCAN", "program": "dft", "known_error": "On alloys and other crystals with few anions or none in our tests, it missed measured formation enthalpies by 0.05 eV per atom and volumes by 1.5% on average. Its competing phases and elements may have used any of our builds. Put on one zero, their energies agreed within 0.13 meV per atom in nine of ten, but about one magnetic run in fifty ended in another state."}, "notes": ["A learned potential took the relaxation's first steps, and DFT finished it. No distortion of lower symmetry was looked for, except any that an order of spins or orbitals brings, so the crystal may be unstable against one.", "The values with spin–orbit coupling rest on a further run, with no atom moved. All the others leave it out.", "The hull is built from a list of measured and predicted phases of these elements, in the same method. Most of those were relaxed by a learned potential and then loosely by DFT, which in a few left the potential's cell as it was.", "The states at the Fermi level are averaged over about 0.1 eV.", "Our list of phases has no other structure of this formula, so none was compared."], "caution": "Some of these results are doubtful; see the notes after them.", "values": {"formation_energy_eV_per_atom": -1.529, "energy_above_hull_meV_per_atom": 0, "cohesive_energy_eV_per_atom": 4.7, "band_gap_eV": 0.0, "states_at_fermi_level_per_eV_per_atom": 0.06, "unenhanced_sommerfeld_coefficient_mJ_per_K2_per_mol_of_atoms": 0.15, "density_g_per_cm3": 6.51, "volume_Å3_per_atom": 24.91, "magnetic_order": "none", "formation_energy_with_spin_orbit_eV_per_atom": -1.531, "band_gap_with_spin_orbit_eV": 0.0, "states_at_fermi_level_with_spin_orbit_per_eV_per_atom": 0.06, "dimensions_of_bonding": 3, "is_polar": false, "nearest_neighbours_Å": {"Lu–O": 2.3, "Ca–O": 2.82, "Lu–Sn": 3.15}, "neighbours": {"Ca": "1 O at 2.82 Å and 5 Sn (1 at 3.28 and 4 at 3.32 Å)", "Lu": "2 O at 2.30 Å (180° apart), 4 Sn at 3.15 Å and 4 Lu at 3.25 Å", "Sn": "4 Lu at 3.15 Å and 5 Ca (1 at 3.28 and 4 at 3.32 Å)", "O": "4 Lu at 2.30 Å and 2 Ca at 2.82 Å"}, "shortest_distances_of_other_pairs_Å": {"Ca–Lu": 3.64}, "lowest_mixture_of_other_formulas": [{"formula": "Ca3SnO", "space_group": "Pm-3m", "share_of_atoms": 0.376, "formation_energy_eV_per_atom": -1.807, "structure_is_from": "the Materials Project"}, {"formula": "Ca2Lu3Sn4", "space_group": "P2_1/c", "share_of_atoms": 0.271, "formation_energy_eV_per_atom": -0.769, "structure_is_by_analogy": true}, {"formula": "Lu5Sn3", "space_group": "P6_3/mcm", "share_of_atoms": 0.241, "formation_energy_eV_per_atom": -0.742, "structure_is_from": "the Materials Project"}, {"formula": "Lu2O3", "space_group": "Ia-3", "share_of_atoms": 0.113, "formation_energy_eV_per_atom": -3.86, "structure_is_from": "the Materials Project"}], "energy_above_that_mixture_meV_per_atom": -28}, "structure": {"cell": {"a": 4.595, "c": 16.516}, "sites": [["Ca", "4e", 0, 0, 0.1709], ["Lu", "4c", 0, 0.5, 0], ["Sn", "4e", 0, 0, 0.3694], ["O", "2a", 0, 0, 0]], "relaxed_in": "r²SCAN", "before_relaxation": {"source": "a guess, made by putting other elements into another crystal's structure, and relaxing or resizing it with learned potentials", "space_group": "I4/mmm", "cell": {"a": 4.636, "c": 16.602}, "sites": [["Ca", "4e", 0, 0, 0.1702], ["Lu", "4c", 0, 0.5, 0], ["Sn", "4e", 0, 0, 0.3716], ["O", "2a", 0, 0, 0]]}}, "notes_on_the_results": {"notes": ["The formation energy is relative to fcc Ca, hcp Lu (ferromagnetic in r²SCAN, unlike the real metal; the moments lower that metal by about 25 meV per Lu atom), grey Sn and O₂ molecules.", "The relaxed crystal is itself among the listed phases, one built by analogy with a form of Ca₂Sc₂Sn₂O.", "No moments survive from a start with parallel spins.", "It has no gap, as the valence and conduction bands overlap, by at least 0.28 eV.", "With spin–orbit coupling it has no gap, as the valence and conduction bands overlap by at least 0.36 eV. Without it there is none, as they overlap by at least 0.28 eV. The two overlaps come from different k-points, so a change in them needn't all be the coupling's.", "Its bands, in r²SCAN, touch or overlap only slightly, and that functional can close a real gap."]}, "run_times": {"relaxation_and_ground_state": ["The learned potential PET-MAD, first guess at the structure, which DFT may not use (7 atoms): 14 s on 4 vCPUs (AMD EPYC).", "r²SCAN single point, 4 runs (7 atoms): from 10 s (75 k-points, spin-polarised) to 31 s (243 k-points, spin-polarised, light settings) on 4 vCPUs (Intel Xeon), summing to 77 s.", "r²SCAN relaxation (7 atoms, 243 k-points, 5 steps): 31 s on 4 vCPUs (Intel Xeon).", "r²SCAN single point with band energies, 3 runs (7 atoms, 243 k-points): from 11 s (bands at 10 k-points) to 43 s (bands at 128 k-points) on 4 vCPUs (Intel Xeon), summing to 68 s.", "r²SCAN single point with band energies (7 atoms, 243 k-points, bands at 388 k-points): 12 s on 16 vCPUs (Intel Xeon).", "r²SCAN single point with density of states (7 atoms, 147 k-points, 1,176-point k-mesh for the density of states): 24 s on 4 vCPUs (Intel Xeon).", "r²SCAN+SOC single point with density of states (7 atoms, 147 k-points, 1,176-point k-mesh for the density of states): 12 s on 16 vCPUs (AMD EPYC).", "r²SCAN+SOC single point with band energies (7 atoms, 147 k-points, bands at 11 k-points): 14 s on 16 vCPUs (Intel Xeon).", "Together these used 24 vCPU-minutes."]}}